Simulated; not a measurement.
{"formula": "BaTiO3", "space_group": "P4mm", "property": "point defect", "of": {"defect": "Hf on Ti's site"}, "method": {"name": "DD-RSH-CAM supercell at one k-point, with the atoms relaxed from where r²SCAN left them after a search in PBEsol, and corrected for its size, with r²SCAN's changes of energy in a larger supercell of 130 atoms", "program": "VASP 6.6.1, with our DFT code for the band gap and the permittivities, and pydefect 0.10.1 for the correction", "known_error": "Only four levels of V to Ni in semiconductors were checked, which were 0.5 eV from measured ones on average and up to 1.2; those tests had no larger supercell, no relaxation in the hybrid and no 4d or 5d guest. This method failed a later check on impurities of many sorts, though it would have passed without the cases in Ge. It missed 6 of 24 measured levels, and we allowed at most a fifth. With each missed one put at a band edge, it was off by 19% of the gap on average, and a guess of mid-gap by 28%. That leaves out 82 more, which it hadn't settled or hadn't been run for. Of the 17 in hosts other than Ge it missed 3, and was off by 14%, against that guess's 25%."}, "notes": ["Charges from +2 to −2 were calculated, in a supercell of 60 atoms whose images lie 9.8 Å apart. There, at one mean-value k-point, away from Γ, VASP relaxed 19 defect structures with PBEsol, and then, with r²SCAN, the best at each charge that the defect held. A relaxation stops, often at its first step in the second functional, once it is predicted to gain under 4 meV more in the first or 8 meV in the second, and that gain is counted. One that runs out of steps may have up to 50 meV left. The size correction (after Kumagai and Oba) uses a static permittivity taken as 21 to over 200 by axis. In our DFT code's perturbation theory with r²SCAN a polar vibration is imaginary, at 129i cm⁻¹, so the crystal has no static permittivity of its own, and that vibration is taken as real and very soft.", "Where Hf has a partly filled d or f shell, its levels are less sure, since its starting structures and spins come from semilocal functionals, and a hybrid too can misplace such a shell.", "An electron that might trap itself beside it wasn't sought. Only the nearest neighbours are listed, so longer bonds may be left out.", "Spin–orbit coupling is left out, though it is strong in the 5d shell of Hf, so any level or spin that involves that shell is less sure.", "The remaining notes are on the crystal's structure and ground state.", "The gap in r²SCAN is typically 20 to 30% too narrow, by our tests."], "caution": "Some of these results are doubtful; see the notes after them.", "structure": {"cell": {"a": 3.972, "c": 4.113}, "sites": [["Ba", "1a", 0, 0, 0], ["Ti", "1b", 0.5, 0.5, 0.4819], ["O", "1b", 0.5, 0.5, 0.0391], ["O", "2c", 0.5, 0, 0.5222]], "relaxed_in": "r²SCAN", "starting_structure": "a measured one from the Crystallography Open Database"}, "values": {"host_band_gap_eV": 4.34, "stable_charges": null, "transition_levels": [{"charges": "+1/0", "above_valence_band_eV": null, "below_conduction_band_eV": null}]}, "ground_state": {"method": "r²SCAN", "program": "our DFT code", "energy_above_hull_meV_per_atom": 0, "magnetic_order": "none"}, "notes_on_the_results": {"notes": ["By its imaginary polar vibration the perfect crystal would distort at 0 K, and these numbers are for the undistorted form.", "VASP then relaxed the perfect cell and three of the defect's structures in DD-RSH-CAM, on the same lattice. The perfect cell's atoms moved by up to 0.03 Å, which gained 0.13 eV, and the defect's structures were given the same moves beforehand. The valence-band top is the perfect cell's highest level, moved by r²SCAN's step from its k-point to the true top. The gap of 4.34 eV is DD-RSH-CAM's by our DFT code on r²SCAN's structure, plus the 0.06 eV by which relaxing widened it at the cell's k-point. DD-RSH-CAM's share of exact exchange falls from 100% at short range to 18% at long range, which is the inverse of the crystal's electronic permittivity, and is half way between at 0.3 Å. Where a band edge is made of d levels whose shell isn't full, DD-RSH-CAM's gap can be far too wide: by 1 to 3 eV in the monoxides from MnO to NiO (Liu et al., 2020, J. Phys.: Condens. Matter 32, 015502). In our tests it is 0.7 eV too wide in TiO₂, whose shell is empty, and in LiCoO₂, whose cobalt has no moment, it is 6.5 eV where HSE06 gives 4.2.", "The study in r²SCAN has these doubts. A hole traps itself beside it by 0.24 eV, and in the perfect crystal by perhaps 0.20 eV, so the defect hardly binds it, and the energy and levels at a charge of +1 aren't counted. The hybrid started only from its structures, so a level beside a charge of +1 isn't settled here either.", "With r²SCAN, VASP also relaxed the states that are stable or nearly so in a larger supercell, of 130 atoms whose images lie 12.6 Å apart, and corrected them likewise. That changed their energies by −0.06 eV at +1 and 0.00 eV at 0. DD-RSH-CAM wasn't run in that cell, and its energies at those charges are given the same changes.", "As the Fermi level rises through the gap, the defect's charge seems to go from +1 to 0. (+1/0) isn't settled, and came out 0.95 eV above the valence-band top and 3.39 eV below the conduction-band bottom. No negative state was found to be stable in the gap.", "Counting from the valence-band top, the study from r²SCAN's energies, in HSE06's gap of 3.3 eV, has (+1/0) at 0.24 eV. That puts (+1/0) 3.07 eV below HSE06's conduction-band bottom. That study's energy at a charge of +1 isn't plain r²SCAN's, whose self-interaction tends to spread a carrier. The trapped hole's energy is taken from its orbital, as calculated in the same structure without that carrier. Not all of that study's levels are settled.", "At a charge of 0, it has 6 O at 2.00 to 2.21 Å, where Ti had 6 O at 1.78 to 2.33 Å. At a charge of +1, with one unpaired electron and 73% of the atoms' spin on one O, it has 6 O at 2.00 to 2.21 Å, where Ti had 6 O at 1.78 to 2.33 Å.", "At a charge of +2 it can rearrange, but the best such structure that was found misses being stable by 0.09 eV where it comes nearest: it has 6 O at 1.93 to 2.07 Å, where Ti had 5 O at 1.78 to 2.00 Å, and lies 0.5 Å off the site, and 2 O atoms have moved 0.6 to 0.8 Å off their sites, and two O have formed a bond of 1.50 Å.", "The defect's own relaxation in DD-RSH-CAM gained 0.09 eV at +2, 0.10 eV at +1 and 0.02 eV at 0.", "The following capture's numbers are only for information, and aren't settled, since its level isn't. At a charge of +1 the defect can capture an electron from the conduction-band bottom, which frees 3.39 eV. The atoms then move, by 2.2 amu^½ Å in mass-weighted distance, and give 1.14 eV to phonons, so the emission peaks at 2.26 eV. Of that relaxation, 0.25 eV is the correction for the cell's size, mostly for the ions' polarisation beyond it. The motion and its forces are only those within the cell. By the forces that set off that motion, the phonons' mean energy is 59 meV, and so the Huang–Rhys factor is 19. That makes the band 0.61 eV wide at half its height in the cold, and 0.67 eV at 300 K. The two states' parabolas cross 1.1 eV up, which is the classical barrier to capture without light. Any error in DD-RSH-CAM's gap passes into these energies.", "Another form of this crystal is 2 meV per atom lower, so this one may be unstable to a distortion that this supercell can't hold.", "This defect has settled charges or levels only in r²SCAN, so no other functional confirms them."]}, "run_times": {"this_property": ["Our DFT code, r²SCAN DFPT permittivity and Born charges with their ground state (5 atoms, 250 k-points, further k-points of its own for the field's response): 17 s on 4 vCPUs (Intel Xeon).", "Our DFT code, RPA@r²SCAN dielectric matrix at one q-point with its ground state (5 atoms, 8 k-points, 582 empty bands, 150 eV screening cutoff): 5 s on 4 vCPUs (AMD EPYC).", "Our DFT code, DD-RSH-CAM single point (5 atoms, 128 k-points): 12 s on 16 vCPUs (AMD EPYC).", "Our DFT code, r²SCAN single point (5 atoms, 128 k-points): 5 s on 4 vCPUs (AMD EPYC).", "Our DFT code, HSE06 single point (5 atoms, 128 k-points): 11 s on 16 vCPUs (AMD EPYC).", "Our DFT code, r²SCAN single point with band energies (5 atoms, 250 k-points, bands at 4 k-points): 5 s on 4 vCPUs (AMD EPYC).", "Our DFT code, r²SCAN DFPT Γ-point phonons, permittivity and Born charges with their ground state (5 atoms, 250 k-points, further k-points of its own for the field's response): 31 s on 4 vCPUs (Intel Xeon).", "pydefect, finite-size charge corrections, 27 runs: 2 to 6 s each on 4 vCPUs, summing to 80 s.", "Its runs, timed or not, include those on the perfect crystal, and the semilocal search for the defect's structures."]}}